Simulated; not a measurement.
{"formula": "Nb2Ni3Ru3", "space_group": "Pmmm", "property": "electron–phonon coupling and superconductivity", "method": {"name": "An attempt at harmonic phonons and their coupling to the electrons by linear response in r²SCAN, without spin–orbit coupling, and then at the isotropic Eliashberg equations, with an assumed μ* of 0.13, the conventional value (arXiv:cond-mat/9604124), which we take at the phonons' root mean square energy", "program": "dft", "known_error": "In our tests on 39 superconductors it gave 0.3 to 5.5 times the measured transition temperature, and typically 1.3 times, on 20 its λ was typically 1.5 times the value inferred from experiment, and a few metals that hardly superconduct, or don't, got transitions of up to 12 K."}, "notes": ["The DFT code relaxed the crystal again in r²SCAN, where its volume is the same. Linear response gave its harmonic phonons and their coupling to the electrons, on a mesh that stands for a supercell 11 Å wide. The electrons' smearing of 0.4 eV, with which the phonons were calculated, can hide a weak charge-density wave. For the sums over the Fermi surface, the phonons and their coupling were interpolated onto a much denser mesh."], "caution": "Some of these results are doubtful; see the notes after them.", "structure": {"cell": {"a": 3.775, "b": 3.831, "c": 7.362}, "sites": [["Nb", "2q", 0, 0, 0.2472], ["Ni", "1e", 0, 0.5, 0], ["Ni", "2t", 0.5, 0.5, 0.2451], ["Ru", "1b", 0.5, 0, 0], ["Ru", "1d", 0.5, 0, 0.5], ["Ru", "1g", 0, 0.5, 0.5]], "relaxed_in": "r²SCAN", "starting_structure": "a calculated one from the Alexandria database"}, "values": {"electron_phonon_coupling_lambda": null, "superconducting_temperature_K": null}, "ground_state": {"method": "r²SCAN", "program": "dft", "energy_above_hull_meV_per_atom": 3, "magnetic_order": "ferromagnetic", "kind_of_order_is_decided_in_this_method": false}, "notes_on_the_results": {"notes": ["No value is given. The ground state has moments, which a run in PBEsol didn't keep, and this calculation is of the crystal without them.", "The run's numbers follow all the same. They may be far off.", "Coupling: λ = 0.34, with 0.77 states per eV per atom at r²SCAN's Fermi level. The phonons that couple have a logarithmic mean of 20.7 meV and a root mean square of 22.3 meV, so λ⟨ω²⟩ = 170 meV². That product goes inversely as the mass of the atoms that move, so it weighs light atoms most, and compares the strength of scattering only between crystals of like masses. The highest phonon is 31.0 meV.", "Phonons under 21.6 meV give half of λ. By wavevector, the 46% of the zone that couples most strongly gives half. The three lowest of the 24 branches give 17%. By the atoms that move, Nb gives 0.09, Ni gives 0.12 and Ru gives 0.14.", "Transition: the isotropic Eliashberg equations give none down to 0.1 K with an assumed repulsion of μ* = 0.13, and 0.35 K with 0.10. The anisotropic equations, which let the gap vary over the Fermi surface as it can in a clean crystal, and follow the density of states away from the Fermi level, give 0.18 K.", "The coupling makes the electrons 1 + λ = 1.34 times as heavy, and with that their heat capacity over the temperature is γ = 19.60 mJ/(mol K²) per formula unit. The bands alone give a plasma energy of E = 4.7 eV and a Fermi speed of v = 0.38 × 10⁶ m/s, in the mean over directions. With no isotropic transition, no gap, penetration depth or coherence length is given.", "With an eighth of the points on the mesh for the Fermi surface, λ comes out within 1%. The full mesh's density of states is within 3% of the converged one. The phonons' own mesh wasn't refined. At q = (0, 0.5, 0), q = (0, 0.5, 0.5), q = (0.5, 0, 0), q = (0.5, 0, 0.5), q = (0.5, 0.5, 0) and q = (0.5, 0.5, 0.5) in the reciprocal axes of the cell that is given, where a distortion would double the primitive cell, the phonons are merely interpolated, so an instability there could be missed.", "The remaining notes are on the crystal's structure and ground state.", "The magnetic order is undecided, since the lowest states are too close to rank with confidence. DFT often gives a metal weak moments that the real one lacks, so this one's may not be real."]}, "run_times": {"this_property": ["r²SCAN single point, 2 runs (8 atoms): 7 s (90 k-points) and 29 s (810 k-points) on 4 vCPUs (Intel Xeon).", "r²SCAN relaxation (8 atoms, 392 k-points, 4 steps): 12 s on 16 vCPUs (Intel Xeon).", "r²SCAN DFPT electron–phonon coupling with its ground state, Boltzmann resistivity and Eliashberg equations (8 atoms, 486 k-points, 18-point q-mesh, 9,216-point fine k- and q-mesh): 31 min on 60 vCPUs (Intel Xeon).", "Together these used 31 vCPU-hours."]}}